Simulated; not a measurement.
{"formula": "Sr6P3F", "space_group": "Cmc2_1", "property": "plasma frequency and Fermi velocity", "method": {"name": "r²SCAN+rVV10", "program": "The DFT code and BoltzTraP2 26.3.1", "known_error": "In our tests on 28 metals, its plasma frequencies missed the measured ones by 13% in the median and were mostly too high, most of all in the magnets Fe and FeSn, at 1.7 and 2.6 times the measured."}, "notes": ["BoltzTraP2 interpolated the bands from 64 irreducible k-points. The sums over the Fermi surface are at 300 K, without spin–orbit coupling. The plasma frequency is Drude's, unscreened. All electrons are taken to have one mean free path λ, which isn't calculated. Correlations that make electrons heavier are left out.", "These are the figures of the magnetic order that is given, and can change much with that order.", "The remaining notes are on the crystal's structure and ground state.", "r²SCAN+rVV10 can give a metal moments that are too large, or that the real one lacks, and can choose the wrong order."], "caution": "The crystal's structure or ground state is in some doubt; see the notes after the results.", "values": {"plasma_frequency_eV": 1.51, "rms_fermi_velocity_1e5_m_per_s": 3.0, "resistivity_times_mean_free_path_1e-16_ohm_m2": 67.2, "lowest_plasma_frequency_eV": 1.19, "highest_plasma_frequency_eV": 1.98, "resistivity_times_mean_free_path_along_best_axis_1e-16_ohm_m2": 37.8, "resistivity_times_mean_free_path_along_worst_axis_1e-16_ohm_m2": 114, "spin_polarisation_of_current_percent": 49}, "structure": {"cell": {"a": 11.817, "b": 14.739, "c": 7.155}, "sites": [["Sr", "4a", 0, 0.041, -0.0035], ["Sr", "4a", 0, 0.2213, 0.5], ["Sr", "8b", 0.1601, 0.2698, 0.0145], ["Sr", "8b", 0.1625, 0.4786, 0.5179], ["P", "4a", 0, 0.3878, 0.2371], ["P", "8b", 0.1758, 0.1077, 0.294], ["F", "4a", 0, 0.1928, 0.8528]], "relaxed_in": "r²SCAN+rVV10", "starting_structure": "a calculated one from the Alexandria database"}, "ground_state": {"method": "r²SCAN+rVV10", "program": "dft", "energy_above_hull_meV_per_atom": 103, "magnetic_order": "ferromagnetic", "kind_of_order_is_decided_in_this_method": false}, "notes_on_the_results": {"notes": ["The plasma frequency is 1.98 eV along c, 1.22 along b and 1.19 along a, with a root mean square of 1.51.", "The resistivity times λ is 37.8 × 10⁻¹⁶ Ω m² along c, 106 along b and 114 along a, with a harmonic mean of 67.2.", "The mean plasma frequency is 1.30 eV for the majority spin and 0.76 eV for the minority spin, which add in squares. In these sums the two spins have 0.26 and 0.04 states per eV and atom, with root-mean-square velocities of 2.80 and 3.99 × 10⁵ m/s. With one relaxation time, the current's spin polarisation is 49%, in favour of the majority spin.", "The remaining notes are on the crystal's structure and ground state.", "The magnetic order is undecided, since the lowest states are too close to rank with confidence."]}, "run_times": {"this_property": ["r²SCAN+rVV10 single point with band energies, 3 runs (20 atoms, 180 k-points, spin-polarised): from 62 s (bands at 64 k-points) to 3.0 min (bands at 320 k-points) on 16 vCPUs (AMD EPYC), summing to 5.2 min.", "BoltzTraP2, band interpolation and Boltzmann transport, 2 runs (20 atoms, 11 bands): 2 s (64 irreducible k-points) and 3 s (27 irreducible k-points) on 4 vCPUs (AMD EPYC).", "Together these used 84 vCPU-minutes."]}}